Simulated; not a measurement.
{"formula": "C10H8F6N8O", "space_group": "Cc", "property": "relaxed structure and formation energy", "method": {"name": "r²SCAN+rVV10", "program": "dft", "known_error": "On molecular and organic crystals with hydrogen in our tests, none with a Hubbard U, it put 14 formation energies 0.1 eV per atom below their measured enthalpies, and made volumes 5% too small, on average. Its competing phases and elements may have used any of our builds. Put on one zero, their energies agreed within 0.13 meV per atom in nine of ten, but about one magnetic run in fifty ended in another state."}, "notes": ["The hull is built from a list of measured and predicted phases of these elements, in the same method. Most of those were relaxed by a learned potential and then loosely by DFT, which in a few left the potential's cell as it was.", "The formation energy leaves out zero-point energy, which matters with so much hydrogen, and in our tests those of compounds rich in N–H bonds lay 0.06 to 0.19 eV per atom below their measured enthalpies.", "The cohesive energy is relative to free atoms, and not to free molecules.", "An organic compound can lie far above the hull and still keep, since its bonds change only over high barriers.", "The groups are judged by their atoms' distances, and leave out bonds to metals.", "A label such as C1 counts that element's sites, in the structure's order.", "The formation energy is relative to graphite, H₂ molecules, O₂ molecules, N₂ molecules and F₂ molecules.", "Our list of phases has no other structure of this formula, so none was compared.", "In a crystal of molecules, the gap in r²SCAN+rVV10 was typically 35 to 45% narrower than by G₀W₀ in our tests."], "caution": "Some of these results are doubtful; see the notes after them.", "values": {"formation_energy_eV_per_atom": -0.532, "energy_above_hull_meV_per_atom": 219, "cohesive_energy_eV_per_atom": 4.84, "band_gap_eV": 3.14, "gap_is_direct": true, "least_direct_gap_eV": 3.14, "density_g_per_cm3": 1.88, "volume_Å3_per_atom": 9.9, "magnetic_order": "none", "covalent_groups_of_non_metals_per_formula_unit": {"C3H3F3N4": 1, "C7H5F3N4O": 1}, "dimensions_of_bonding": 0, "is_polar": true, "nearest_neighbours_Å": {"H–N": 1.01, "C–H": 1.08, "C–O": 1.23, "C–N": 1.31, "C–F": 1.33, "N–N": 1.36}, "neighbours": {"C1 and C4": "3 F at 1.33 to 1.35 Å and 1 C at 1.49 to 1.50 Å", "C2 and C9": "3 N at 1.32 to 1.36 Å", "C3": "1 N at 1.37 Å and 2 C at 1.37 and 1.48 Å", "C5 and C8": "2 N at 1.31 to 1.36 Å and 1 C at 1.49 to 1.50 Å", "C6": "1 H at 1.08 Å and 2 C at 1.37 and 1.42 Å (C–C–C 123°)", "C7": "1 O at 1.23 Å, 1 N at 1.41 Å and 1 C at 1.42 Å", "C10": "3 H at 1.09 Å and 1 C at 1.48 Å", "H1, H4, H6 and H8": "1 C at 1.08 to 1.09 Å", "H2 and H5": "1 N at 1.02 to 1.05 Å, facing 1 N at 1.86 to 1.93 Å (N–H···N 168 to 169°)", "H3": "1 N at 1.02 Å, facing 1 N at 2.16 Å (N–H···N 155°)", "H7": "1 N at 1.01 Å, facing 1 O at 1.94 Å (N–H···O 143°)", "O": "1 C at 1.23 Å", "N1 and N6": "2 C at 1.32 to 1.36 Å (102° apart)", "N2": "1 N at 1.36 Å and 2 C at 1.36 and 1.41 Å", "N3": "1 H at 1.02 Å, 1 C at 1.35 Å and 1 N at 1.36 Å (C–N–N 111°)", "N4 and N5": "1 C at 1.31 to 1.32 Å and 1 N at 1.36 Å (C–N–N 101 to 102°)", "N7": "1 H at 1.05 Å and 2 C at 1.35 and 1.37 Å (C–N–C 119°)", "N8": "2 H at 1.01 and 1.02 Å (122° apart) and 1 C at 1.34 Å", "F1, F2, F3, F4, F5 and F6": "1 C at 1.33 to 1.35 Å"}, "lowest_mixture_of_other_formulas": [{"formula": "NH4(HF)3F", "space_group": "R3c", "share_of_atoms": 0.416, "formation_energy_eV_per_atom": -1.365, "structure_is_from": "the Materials Project"}, {"formula": "C", "share_of_atoms": 0.277}, {"formula": "N2", "space_group": "P4_2/mnm", "share_of_atoms": 0.208, "formation_energy_eV_per_atom": -0.047, "structure_is_from": "the Materials Project"}, {"formula": "CF4", "space_group": "C2/c", "share_of_atoms": 0.054, "formation_energy_eV_per_atom": -2.036, "structure_is_from": "the Materials Project"}, {"formula": "CO2", "space_group": "Pa-3", "share_of_atoms": 0.045, "formation_energy_eV_per_atom": -1.384, "structure_is_from": "the Materials Project"}], "energy_above_that_mixture_meV_per_atom": 219}, "structure": {"cell": {"a": 4.948, "b": 21.439, "c": 12.326, "beta": 91.82}, "sites": [["C", "4a", 0, 0.0262, 0], ["C", "4a", 0.0885, 0.2909, 0.3117], ["C", "4a", 0.1395, 0.3959, 0.2645], ["C", "4a", 0.1086, 0.1272, 0.3396], ["C", "4a", 0.1423, 0.1947, 0.3112], ["C", "4a", 0.3484, 0.3808, 0.1988], ["C", "4a", 0.4464, 0.319, 0.1867], ["C", "4a", 0.4398, 0.4069, 0.5198], ["C", "4a", 0.4702, 0.309, 0.5208], ["C", "4a", 0.5358, 0.0394, 0.7742], ["H", "4a", 0.1604, 0.4934, 0.231], ["H", "4a", 0.1929, 0.2598, 0.9534], ["H", "4a", 0.1378, 0.3013, 0.6278], ["H", "4a", 0.3303, 0.0369, 0.7399], ["H", "4a", 0.3593, 0.1396, 0.8769], ["H", "4a", 0.4441, 0.4168, 0.1526], ["H", "4a", 0.4227, 0.2156, 0.5338], ["H", "4a", 0.5267, 0.0253, 0.8589], ["O", "4a", 0.135, 0.1998, 0.6333], ["N", "4a", 0.0865, 0.1405, 0.9776], ["N", "4a", 0.2966, 0.276, 0.2471], ["N", "4a", 0.2657, 0.3277, 0.5837], ["N", "4a", 0.2447, 0.3909, 0.5835], ["N", "4a", 0.3324, 0.2133, 0.2461], ["N", "4a", 0.4863, 0.2603, 0.8543], ["N", "4a", 0.5139, 0.1491, 0.8232], ["N", "4a", 0.5428, 0.2496, 0.5056], ["F", "4a", 0.207, 0.0902, 0.2633], ["F", "4a", 0.2414, 0.1138, 0.4341], ["F", "4a", 0.2191, 0.0064, 0.0579], ["F", "4a", 0.3476, 0.3866, 0.8522], ["F", "4a", 0.2924, 0.4896, 0.0261], ["F", "4a", 0.5509, 0.4844, 0.3949]], "relaxed_in": "r²SCAN+rVV10", "before_relaxation": {"source": "a measured one from the Crystallography Open Database", "space_group": "Cc", "cell": {"a": 5.075, "b": 22.182, "c": 12.396, "beta": 91.32}, "sites": [["C", "4a", 0, 0.0357, 0], ["C", "4a", 0.0289, 0.2827, 0.3024], ["C", "4a", 0.0597, 0.3841, 0.2499], ["C", "4a", 0.0767, 0.1259, 0.3397], ["C", "4a", 0.0975, 0.1907, 0.3069], ["C", "4a", 0.262, 0.3702, 0.1827], ["C", "4a", 0.3678, 0.3113, 0.1748], ["C", "4a", 0.4252, 0.4003, 0.5186], ["C", "4a", 0.4255, 0.3062, 0.5114], ["C", "4a", 0.4453, 0.0541, 0.7585], ["H", "4a", 0.0453, 0.4738, 0.214], ["H", "4a", 0.1031, 0.2623, 0.9485], ["H", "4a", 0.1243, 0.302, 0.6117], ["H", "4a", 0.2609, 0.0548, 0.7333], ["H", "4a", 0.3257, 0.15, 0.8578], ["H", "4a", 0.334, 0.4013, 0.1398], ["H", "4a", 0.3822, 0.2196, 0.5232], ["H", "4a", 0.4546, 0.0409, 0.8339], ["O", "4a", 0.0586, 0.2059, 0.6229], ["N", "4a", 0.05, 0.1466, 0.9706], ["N", "4a", 0.2324, 0.2693, 0.2377], ["N", "4a", 0.2337, 0.3256, 0.5773], ["N", "4a", 0.2349, 0.3868, 0.5825], ["N", "4a", 0.2784, 0.2085, 0.24], ["N", "4a", 0.4363, 0.2665, 0.8484], ["N", "4a", 0.4487, 0.1595, 0.8119], ["N", "4a", 0.4761, 0.2478, 0.4921], ["F", "4a", 0.1791, 0.0889, 0.269], ["F", "4a", 0.2061, 0.1162, 0.4341], ["F", "4a", 0.2552, 0.026, 0.0187], ["F", "4a", 0.3277, 0.3897, 0.8539], ["F", "4a", 0.3656, 0.4984, 0.0611], ["F", "4a", 0.4531, 0.481, 0.3969]]}}, "measured": ["Measured at 120 K: a = 5.075 Å, b = 22.182 Å, c = 12.396 Å and β = 91.32° (Boechat et al., Acta Crystallographica C, 2004; COD 2014533). The relaxed volume is 6.3% smaller. In the measured cell, the relaxed fractional coordinates put the farthest atom 0.83 Å from its measured place."], "notes_on_the_results": {"notes": ["DFT reaches this structure both by itself and after a learned potential has taken the relaxation's first steps. No distortion of lower symmetry was looked for, except any that an order of spins or orbitals brings, so the crystal may be unstable against one.", "The crystal's relaxation moved far from the starting structure.", "Its volume ends 6% smaller than in the measured structure from which it began. The calculation leaves out thermal and zero-point expansion.", "The strongest bonds, judged by their lengths, form separate C₇H₅ON₄F₃ and C₃H₃N₄F₃ groups, and the shortest contact between those is H–N at 1.86 Å. Between atoms other than H it is O–N at 2.81 Å.", "No moments survive from a start with parallel spins.", "The band gap is direct, at the zone-boundary point k = (0.5, 0.5, −0.5). The conduction bands are as low at the zone-boundary point k = (0.5, 0.5, 0), to within 0.01 eV. Here k is in the reciprocal axes of the conventional cell."]}, "run_times": {"relaxation_and_ground_state": ["The learned potential PET-MAD, first guess at the structure, which DFT may not use (66 atoms): 54 s on 4 vCPUs (AMD EPYC).", "r²SCAN+rVV10 single point, 2 runs (66 atoms, 20 k-points, spin-polarised): 15 to 47 s each on 16 vCPUs.", "r²SCAN+rVV10 relaxation, 5 runs (66 atoms): from 8 s (10 k-points, 3 steps) to 1.9 min (20 k-points, 17 steps) on 16 vCPUs, summing to 4.6 min.", "r²SCAN+rVV10 single point with band energies, 2 runs (66 atoms, 20 k-points): 17 s (bands at 15 k-points) and 44 s (bands at 35 k-points) on 16 vCPUs.", "Together these used 1.8 vCPU-hours."]}}